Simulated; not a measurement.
{"formula": "InAs", "space_group": "F-43m", "property": "an insulator's quasiparticle gap, with spin–orbit coupling", "method": {"name": "G₀W₀ with spin–orbit coupling, starting from the crystal as relaxed in r²SCAN+rVV10", "program": "dft", "run_in": "G₀W₀ with spin–orbit coupling", "as_run": ["G₀W₀ from r²SCAN, by the DFT code, on the structure that r²SCAN+rVV10 relaxed in the DFT code, with the screening's full dependence on frequency and without phonons."], "in_general": "One step of many-body perturbation theory corrects the band edges, usually r²SCAN's. With elements beyond Ni, each then moves as spin–orbit coupling moves it in r²SCAN. Excitons and phonons are left out. On 23 heavy-atom crystals it missed measured gaps by 0.2 eV on average and 0.9 at worst, mostly too wide. Beyond those, CsF's was 0.8 too narrow. Copper's filled d levels make gaps about 1 eV too narrow, probably partly because our basis is incomplete. The DFT code calculates the quasiparticle levels, and r²SCAN's with and without the coupling. Our own scripts extrapolate the first in plane waves and k-points, interpolate them onto the crystal's denser bands, and add the coupling's effect."}, "caution": "Some of these results are doubtful; see the notes after them.", "structure": {"cell": {"a": 6.083}, "sites": [["In", "4a", 0, 0, 0], ["As", "4c", 0.25, 0.25, 0.25]], "relaxed_in": "r²SCAN+rVV10", "starting_structure": "a measured one from the Crystallography Open Database"}, "values": {"band_gap_by_G₀W₀_plus_r²SCAN's_shift_by_spin–orbit_coupling_in_eV": null, "least_direct_gap_by_G₀W₀_plus_r²SCAN's_shift_by_spin–orbit_coupling_in_eV": null, "excess_of_the_least_direct_gap_over_the_band_gap_by_G₀W₀_plus_r²SCAN's_shift_by_spin–orbit_coupling_in_eV": null}, "notes_on_the_results": {"notes": ["G₀W₀ from r²SCAN, by the DFT code, on the structure that r²SCAN+rVV10 relaxed in the DFT code, with the screening's full dependence on frequency and without phonons.", "Band gap by G₀W₀, without spin–orbit coupling: 0.34 eV, direct, at Γ.", "The gap with the coupling isn't given as a value. The coupling leaves r²SCAN with little or no gap. Adding its shifts all the same would leave 0.24 eV, which may be far out and doesn't count as a result.", "In r²SCAN without rVV10, G₀W₀'s two edge states lie 0.15 eV apart. With bare exact exchange in place of r²SCAN's exchange and correlation they would lie 4.6 eV apart, so screening takes back 4.2 eV. The quasiparticles' weights Z are 0.74 at the top and 0.76 at the bottom.", "Convergence: 343 k-points, with the screening and the empty bands cut off at 100 eV, give an unconverged 0.39 eV. Extrapolating the mesh, from 125 and 343 points, changes that by 0.00 eV. Extrapolating the basis, by runs with harder PAW files and cutoffs of up to 600 eV on a coarser mesh, changes it by −0.05 eV. The numerical error is about ±0.05 eV, mostly from the basis.", "So narrow a gap in r²SCAN screens too strongly, and one step of GW from it is unreliable."], "on_the_method": {"caveats": ["The numerical error is about ±0.05 eV, mostly from the basis."]}}, "run_times": {"this_calculation": ["G₀W₀@r²SCAN quasiparticle energies with their ground state, 5 runs (2 atoms): from 5 s (2×2×2 k-mesh, 142 bands, 100 eV screening cutoff) to 4.6 min (4×4×4 k-mesh, 554 bands, 260 eV screening cutoff) on 4 vCPUs (Intel Xeon), summing to 8.6 min.", "G₀W₀@r²SCAN quasiparticle energies with their ground state (2 atoms, 4×4×4 k-mesh, 1,040 bands, 400 eV screening cutoff): 17 min on 16 vCPUs (Intel Xeon).", "G₀W₀@r²SCAN quasiparticle energies with their ground state (2 atoms, 4×4×4 k-mesh, 1,896 bands, 600 eV screening cutoff): 31 min on 60 vCPUs (Intel Xeon).", "r²SCAN+rVV10 single point with band energies, 2 runs (2 atoms, 7×7×7 k-mesh): 3 s (bands at 22 k-points) and 3 s (bands at 1 k-point) on 4 vCPUs (AMD EPYC).", "r²SCAN single point, 2 runs (2 atoms): 3 s (6×6×6 k-mesh) and 4 s (9×9×9 k-mesh) on 4 vCPUs (Intel Xeon).", "r²SCAN single point with band energies, 4 runs (2 atoms, 7×7×7 k-mesh): from 2 s (bands at 1 k-point) to 7 s (bands at 83 k-points) on 4 vCPUs (Intel Xeon), summing to 16 s.", "r²SCAN+SOC single point with band energies (2 atoms, 7×7×7 k-mesh, with a search for the band edges over many further k-points): 33 s on 4 vCPUs (Intel Xeon).", "Together these used 36 vCPU-hours."]}}